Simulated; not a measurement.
{"formula": "Ag2Au6Sb", "space_group": "C2/m", "property": "electric field gradients and quadrupole couplings", "method": {"name": "r²SCAN", "program": "dft", "known_error": "These runs use's own PAW data, which differ from the ground state's."}, "notes": ["The gradients are for atoms at rest. Vzz is the tensor's principal value of largest size. A coupling is the size of eQVzz/h, for the isotope's tabulated quadrupole moment Q (Stone, IAEA, INDC(NDS)-0833, 2021). A site's number counts its element's sites in the structure's order.", "Spin–orbit coupling is left out, which can move the gradients at and beside Au and Sb. In our tests it moved some heavy elements' by next to nothing, and Bi's in Bi₂Se₃ by over half."], "caution": "Some of these results are doubtful; see the notes after them.", "structure": {"cell": {"a": 7.482, "b": 8.167, "c": 5.598, "beta": 99.83}, "sites": [["Ag", "4i", 0.3383, 0, 0.8373], ["Au", "4g", 0, 0.1707, 0], ["Au", "8j", 0.1657, 0.3329, 0.6698], ["Sb", "2c", 0, 0, 0.5]], "relaxed_in": "r²SCAN", "starting_structure": "a calculated one from the Alexandria database"}, "values": {"sites": {"Ag": {"Vzz_1e21_V_per_m2": -0.49, "asymmetry": 0.87}, "Au1": {"Vzz_1e21_V_per_m2": 2.35, "asymmetry": 0.52, "Vzz_axis": "at 70° to its shortest bond (to Au)", "isotope": "197Au", "quadrupole_coupling_size_MHz": 31.0, "highest_NQR_line_MHz": 16.2}, "Au2": {"Vzz_1e21_V_per_m2": 2.26, "asymmetry": 0.36, "Vzz_axis": "at 72° to its shortest bond (to Au)", "isotope": "197Au", "quadrupole_coupling_size_MHz": 29.9, "highest_NQR_line_MHz": 15.3}, "Sb": {"Vzz_1e21_V_per_m2": -10.1, "asymmetry": 0.19, "isotope": "121Sb", "quadrupole_coupling_size_MHz": 132, "highest_NQR_line_MHz": 39.5}}}, "ground_state": {"method": "r²SCAN", "program": "dft", "energy_above_hull_meV_per_atom": 109, "magnetic_order": "none"}, "notes_on_the_results": {"notes": ["By Löwdin's projections in the DFT code, Au1's d orbitals hold 9.77 electrons, and dxy + dx²−y² − (dxz + dyz)/2 − dz² is +0.01, with z along the axis of Vzz; Au2's d orbitals hold 9.77 electrons, and dxy + dx²−y² − (dxz + dyz)/2 − dz² is +0.01, with z along the axis of Vzz. These counts move charge from anions to cations, so they compare only between sites with like neighbours, and to about 0.03 electron. A positive imbalance makes Vzz more positive, but uneven p orbitals, which aren't counted, often outweigh it.", "The gradient at Au1 and Au2 is less sure than the known error says. Those of linear gold(I) were 11 to 38% too small, and those of square-planar gold(III) up to 1.9 mm/s off, most of all where the measured one is near zero.", "At Ag and Sb, a coarser mesh of k-points may change the gradient by up to a quarter, or by 0.04 × 10²¹ V/m² where it is small.", "Where the asymmetry is near 1, Vzz's sign and axis say little."]}, "run_times": {"this_property": ["r²SCAN single point with electric field gradients (9 atoms, 2,592 k-points): 98 s on 16 vCPUs (Intel Xeon).", "r²SCAN single point with electric field gradients on a coarser k-mesh as a check (9 atoms, 1,200 k-points): 46 s on 16 vCPUs (Intel Xeon).", "r²SCAN single point (9 atoms, 540 k-points): 14 s on 16 vCPUs (AMD EPYC).", "Together these used 42 vCPU-minutes."]}}